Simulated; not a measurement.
{"material": "amorphous Zn₇₉Ga₂₁ oxide", "family": "amorphous oxide semiconductors", "design": {"base": "Zn", "second": "Ga", "second_percent": 21, "third": null, "third_percent": 0, "fourth": null, "fourth_percent": 0}, "nominal_atomic_percent": {"Ga": 9.98, "O": 52.49, "Zn": 37.53}, "method": "One cell of this glass, which learned potentials quenched from the melt and DFT then relaxed. One cell's values scatter about the glass's. Springs kept the hot anions from pairing. So fast a quench leaves more disorder than a real glass has, and the composition may really crystallise or unmix. VASP then calculated the cells in r²SCAN+rVV10 at one k-point, without spin. A cell counts as relaxed if no force is over 0.15 eV/Å. A learned potential proposes how the ions follow a strain or a field, and directions in which it slides are pinned. That can leave one cell's modulus a fifth too high. The moduli are Voigt's averages, an upper bound. Neighbours are counted within 1.32 times the cation's usual distance to its three nearest anions, and their means are over the cations. The mean bond length averages each kind of bond's median. The formation energy is from the elements' crystals and molecules, whose runs had their own cutoff and k-meshes, with no correction. The electrons' responses are plain r²SCAN's. ε∞ is from our DFT code, by perturbation theory on a 3×3×3 mesh, with the cells as VASP had relaxed them. The ions' part of κ is VASP's, with Born charges from a finite field at one k-point. The spectrum is VASP's, of independent electrons on a 3×3×3 mesh, with the empty bands raised by HSE06's shift. Tauc's line is fitted where α is 30,000 to 200,000 per cm, and no gap is given where it ends well below the cells' lowest transitions. The index is at 633 nm, from our DFT code's ε∞, with that spectrum's dispersion.", "check_against_measurements": {"summary": "Against measurements on dense films and bulk glasses of oxides and oxynitrides, this method's mean error, and its root-mean-square error in a change, were: density 1% low and 5% (45 cases); Young's modulus 18% low and 21% (29 cases); index 1% high and 3% (34 cases); dielectric constant κ 3% low and 37% (76 cases); Tauc gap 13% low and 23% (31 cases, and 1 with no value). Over amorphous materials of all sorts, they were 1% high and 2% for 50 bond lengths, and 1% high and 13% for 53 coordination numbers. No formation energy or thermal conductivity was compared. Those cases had ε∞ from VASP's finite field at one k-point, so the index and κ with our DFT code's ε∞ haven't been compared with measurements.", "properties": {"density": {"bar": "met", "least_change_taken_as_resolved": "12%"}, "Young's modulus": {"bar": "missed, with an error in a change of 21% (23% among films), against a bar of 11% and 64% for predicting no change", "least_change_taken_as_resolved": "26%"}, "refractive index": {"bar": "missed, with an error in a change of 4.1% among films, against a bar of 3.5% and 19% for predicting no change", "least_change_taken_as_resolved": "7%"}, "dielectric constant κ": {"bar": "missed, with an error in a change of 37% (45% among films), against a bar of 15% and 90% for predicting no change", "least_change_taken_as_resolved": "57%"}, "mean bond length": {"bar": "missed, with an error in a change of 2.7% among films, against a bar of 2% and 22% for predicting no change", "least_change_taken_as_resolved": "4%"}, "mean coordination number": {"bar": "missed, with an error in a change of 13% (15% among films), against a bar of 10% and 69% for predicting no change", "least_change_taken_as_resolved": "17%"}}}, "atoms_in_the_cell": {"Ga": 10, "O": 53, "Zn": 38}, "density_g_per_cm3": 5.444, "youngs_modulus_gpa": 84.407, "mean_coordination": 4.208, "mean_bond_length_angstrom": 1.961, "formation_energy_ev_per_atom": -1.658, "static_dielectric_constant": 12.024, "refractive_index": 2.066, "bulk_modulus_gpa": 93.822, "shear_modulus_gpa": 31.26, "electronic_dielectric_constant": 4.038, "hse06_gap_between_levels_at_gamma_ev": 2.55, "failures": [], "structure_from_the_learned_potential": {"cubic_cell_side_angstrom": 10.771, "positions_angstrom": {"Ga": [[7.503, 4.962, 3.609], [2.47, 1.62, 7.713], [1.943, 3.863, 9.907], [1.478, 7.536, 8.21], [10.036, 5.554, 9.525], [2.387, 4.761, 1.665], [7.317, 7.674, 1.844], [1.723, 10.304, 10.368], [6.333, 0.998, 0.768], [8.326, 10.39, 6.146]], "O": [[9.176, 1.129, 5.605], [3.268, 6.977, 4.396], [8.474, 9.099, 1.866], [9.102, 9.997, 9.765], [2.108, 3.061, 0.861], [10.285, 6.51, 0.272], [8.048, 1.562, 0.361], [7.781, 9.37, 4.68], [1.457, 8.541, 9.771], [10.533, 6.685, 8.106], [8.391, 6.39, 2.772], [9.044, 3.933, 6.788], [1.353, 2.671, 6.664], [5.096, 2.347, 0.476], [2.35, 5.562, 10.678], [9.383, 0.938, 2.679], [6.347, 2.412, 5.397], [5.206, 4.953, 10.155], [6.304, 10.344, 10.322], [4.53, 8.106, 9.108], [0.277, 3.999, 9.195], [6.263, 5.055, 7.597], [3.772, 2.015, 3.199], [0.662, 0.05, 1.076], [4.045, 5.274, 2.244], [9.885, 9.609, 6.887], [3.688, 4.03, 5.544], [6.74, 3.68, 2.479], [7.446, 7.631, 8.356], [6.18, 5.462, 4.736], [5.734, 8.008, 2.771], [9.956, 3.458, 1.2], [3.679, 1.036, 6.484], [3.14, 3.003, 8.823], [8.4, 4.696, 9.604], [5.381, 7.938, 6.218], [0.977, 2.436, 3.634], [6.307, 0.657, 2.565], [2.722, 6.145, 7.838], [2.254, 8.166, 1.871], [6.35, 2.207, 8.389], [0.799, 5.387, 5.457], [0.973, 5.379, 2.66], [1.419, 10.69, 4.364], [1.392, 0.537, 8.816], [1.942, 8.525, 6.772], [0.164, 8.298, 4.005], [8.634, 6.924, 5.814], [9.309, 1.741, 8.633], [6.872, 10.48, 7.294], [9.004, 3.907, 3.941], [3.359, 10.716, 0.301], [6.906, 7.249, 0.171]], "Zn": [[9.1, 7.85, 4.138], [0.519, 2.052, 1.759], [5.603, 2.145, 3.609], [5.446, 4.002, 6.221], [3.892, 7.505, 2.555], [9.257, 2.901, 10.238], [8.439, 2.601, 2.185], [10.558, 1.022, 4.271], [7.598, 0.703, 9.077], [1.363, 6.781, 4.085], [9.929, 5.344, 1.757], [1.236, 7.299, 0.515], [7.733, 8.737, 10.092], [8.258, 2.789, 5.387], [4.568, 9.485, 10.344], [5.415, 4.255, 1.186], [6.814, 6.476, 6.421], [3.494, 7.502, 6.272], [2.633, 1.623, 4.691], [10.311, 0.014, 8.467], [3.502, 1.568, 1.384], [3.949, 6.263, 9.428], [7.876, 10.506, 3.084], [10.452, 2.796, 7.505], [0.265, 4.079, 4.138], [1.255, 9.598, 2.731], [5.896, 8.799, 7.897], [5.561, 1.209, 6.824], [6.03, 8.446, 4.555], [0.742, 9.38, 5.612], [6.804, 5.962, 9.478], [9.411, 10.615, 0.848], [9.903, 5.584, 6.332], [9.115, 7.955, 7.522], [2.202, 4.56, 6.616], [4.221, 5.245, 4.195], [7.615, 3.664, 8.069], [5.005, 3.122, 9.409]]}}, "structure_relaxed_by_dft": {"cubic_cell_side_angstrom": 10.712, "positions_angstrom": {"Ga": [[7.429, 4.942, 3.587], [2.476, 1.563, 7.675], [1.909, 3.841, 9.811], [1.466, 7.495, 8.158], [9.967, 5.524, 9.422], [2.345, 4.721, 1.638], [7.251, 7.638, 1.825], [1.748, 10.223, 10.358], [6.282, 0.973, 0.765], [8.334, 10.401, 6.165]], "O": [[9.228, 1.201, 5.66], [3.253, 6.877, 4.386], [8.503, 8.982, 2.056], [9.126, 9.906, 9.82], [2.101, 3.024, 0.813], [10.184, 6.513, 0.223], [8.008, 1.547, 0.383], [7.719, 9.412, 4.719], [1.438, 8.486, 9.729], [10.468, 6.645, 8.001], [8.316, 6.316, 2.697], [8.973, 3.932, 6.749], [1.348, 2.563, 6.565], [5.053, 2.321, 0.455], [2.304, 5.539, 10.596], [9.321, 0.946, 2.715], [6.315, 2.345, 5.374], [5.168, 4.928, 10.108], [6.297, 10.249, 10.273], [4.474, 8.046, 9.039], [0.249, 3.957, 9.072], [6.184, 5.039, 7.539], [3.741, 2.136, 3.175], [0.687, 0.065, 1.113], [4.005, 5.252, 2.219], [9.877, 9.568, 6.875], [3.611, 3.866, 5.507], [6.692, 3.632, 2.463], [7.431, 7.571, 8.283], [6.081, 5.365, 4.72], [5.696, 7.976, 2.781], [9.922, 3.445, 1.169], [3.704, 0.965, 6.477], [3.12, 3.021, 8.704], [8.327, 4.671, 9.572], [5.353, 7.917, 6.179], [0.987, 2.487, 3.585], [6.187, 0.595, 2.559], [2.699, 6.08, 7.772], [2.277, 8.151, 1.843], [6.327, 2.199, 8.355], [0.803, 5.348, 5.428], [0.931, 5.401, 2.606], [1.48, 10.694, 4.355], [1.411, 0.537, 8.821], [1.973, 8.509, 6.751], [0.199, 8.295, 3.992], [8.558, 6.906, 5.655], [9.27, 1.682, 8.588], [6.882, 10.421, 7.329], [8.94, 3.883, 3.904], [3.39, 10.632, 0.339], [6.794, 7.273, 0.148]], "Zn": [[9.048, 7.921, 3.975], [0.549, 2.044, 1.733], [5.571, 2.146, 3.583], [5.378, 3.929, 6.202], [3.877, 7.414, 2.552], [9.24, 2.87, 10.153], [8.407, 2.61, 2.16], [10.558, 1.052, 4.26], [7.571, 0.698, 9.068], [1.347, 6.754, 4.073], [9.821, 5.341, 1.696], [1.208, 7.258, 0.543], [7.749, 8.658, 9.977], [8.192, 2.784, 5.344], [4.575, 9.36, 10.344], [5.368, 4.207, 1.18], [6.751, 6.439, 6.33], [3.487, 7.418, 6.248], [2.637, 1.828, 4.735], [10.293, 10.675, 8.489], [3.48, 1.543, 1.409], [3.907, 6.212, 9.38], [7.798, 10.503, 3.114], [10.345, 2.678, 7.341], [0.219, 4.104, 4.071], [1.32, 9.571, 2.753], [5.859, 8.749, 7.864], [5.558, 1.16, 6.823], [5.98, 8.517, 4.54], [0.794, 9.384, 5.592], [6.744, 5.942, 9.416], [9.386, 10.527, 0.945], [9.818, 5.568, 6.235], [9.061, 7.895, 7.366], [2.159, 4.492, 6.615], [4.131, 5.113, 4.162], [7.552, 3.671, 8.028], [4.965, 3.109, 9.346]]}}, "run_times": ["r²SCAN response to a field in our DFT code, 4 runs (99 to 101 atoms): 25 to 32 s each on one H100."]}